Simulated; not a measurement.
{"formula": "MgPd3Pt6", "space_group": "P2_1/m", "property": "relaxed structure and formation energy", "method": {"name": "r²SCAN", "program": "dft", "known_error": "On alloys and other crystals with few anions or none in our tests, it missed measured formation enthalpies by 0.05 eV per atom and volumes by 1.5% on average. Its competing phases and elements may have used any of our builds. Put on one zero, their energies agreed within 0.13 meV per atom in nine of ten, but about one magnetic run in fifty ended in another state."}, "notes": ["A learned potential took the relaxation's first steps, and DFT finished it. No distortion of lower symmetry was looked for, except any that an order of spins or orbitals brings, so the crystal may be unstable against one.", "The values with spin–orbit coupling rest on a further run, with no atom moved. All the others leave it out.", "The hull is built from a list of measured and predicted phases of these elements, in the same method. Most of those were relaxed by a learned potential and then loosely by DFT, which in a few left the potential's cell as it was.", "In our tests the cohesive energies of 22 transition metals missed by 0.4 eV per atom on average, and a compound carries its elements' errors in proportion.", "The states at the Fermi level are averaged over about 0.1 eV.", "A label such as Pd1 counts that element's sites, in the structure's order.", "The formation energy is relative to hcp Mg, fcc Pd (ferromagnetic in r²SCAN, unlike the real metal; the moments lower that metal by about 10 meV per Pd atom) and fcc Pt.", "Our list of phases has no other structure of this formula, so none was compared."], "structure": {"cell": {"a": 8.783, "b": 3.931, "c": 8.768, "beta": 90.17}, "sites": [["Mg", "2e", 0.1074, 0.25, 0.0546], ["Pd", "2e", 0.2985, 0.25, 0.651], ["Pd", "2e", 0.5034, 0.25, 0.2502], ["Pd", "2e", 0.8978, 0.25, 0.4501], ["Pt", "2e", 0.0019, 0.25, 0.7553], ["Pt", "2e", 0.1986, 0.25, 0.3488], ["Pt", "2e", 0.3987, 0.25, 0.9507], ["Pt", "2e", 0.5987, 0.25, 0.5526], ["Pt", "2e", 0.7038, 0.25, 0.8499], ["Pt", "2e", 0.806, 0.25, 0.1452]], "relaxed_in": "r²SCAN", "before_relaxation": {"source": "a calculated one from the Alexandria database", "space_group": "P2_1/m", "cell": {"a": 8.846, "b": 3.966, "c": 8.847, "beta": 90.24}, "sites": [["Mg", "2e", 0.1072, 0.25, 0.0544], ["Pd", "2e", 0.2987, 0.25, 0.6512], ["Pd", "2e", 0.5026, 0.25, 0.2503], ["Pd", "2e", 0.8985, 0.25, 0.4498], ["Pt", "2e", 0.0017, 0.25, 0.7555], ["Pt", "2e", 0.1985, 0.25, 0.3489], ["Pt", "2e", 0.3991, 0.25, 0.9511], ["Pt", "2e", 0.5993, 0.25, 0.5521], ["Pt", "2e", 0.7037, 0.25, 0.8497], ["Pt", "2e", 0.8055, 0.25, 0.1453]]}}, "values": {"formation_energy_eV_per_atom": -0.247, "energy_above_hull_meV_per_atom": 41, "cohesive_energy_eV_per_atom": 5.06, "band_gap_eV": 0.0, "states_at_fermi_level_per_eV_per_atom": 1.18, "unenhanced_sommerfeld_coefficient_mJ_per_K2_per_mol_of_atoms": 2.78, "density_g_per_cm3": 16.61, "volume_Å3_per_atom": 15.13, "magnetic_order": "none", "formation_energy_with_spin_orbit_eV_per_atom": -0.238, "band_gap_with_spin_orbit_eV": 0.0, "states_at_fermi_level_with_spin_orbit_per_eV_per_atom": 1.17, "dimensions_of_bonding": 3, "is_polar": false, "nearest_neighbours_Å": {"Mg–Pt": 2.7, "Pt–Pt": 2.73, "Pd–Pd": 2.76}, "neighbours": {"Mg": "10 Pt at 2.70 to 2.78 Å and 2 Mg at 2.89 Å [cuboctahedron]", "Pd1 and Pd3": "4 Pd at 2.76 to 2.80 Å and 8 Pt at 2.76 to 2.82 Å [cuboctahedron]", "Pd2": "2 Pd at 2.76 Å and 10 Pt (2 at 2.77, 4 at 2.78 and 4 at 2.82 Å) [cuboctahedron]", "Pt1 and Pt6": "5 Pt at 2.73 to 2.79 Å, 3 Mg at 2.74 to 2.78 Å and 4 Pd at 2.76 to 2.82 Å [cuboctahedron]", "Pt2": "1 Mg at 2.70 Å, 6 Pt (2 at 2.76 and 4 at 2.79 Å) and 5 Pd (2 at 2.77, 2 at 2.79 and 1 at 2.82 Å) [cuboctahedron]", "Pt3": "1 Mg at 2.72 Å, 4 Pd (1 at 2.77 and 3 at 2.78 Å) and 7 Pt (2 at 2.78, 4 at 2.79 and 1 at 2.82 Å) [cuboctahedron]", "Pt4": "5 Pt (1 at 2.76, 2 at 2.78 and 2 at 2.79 Å) and 7 Pd (2 at 2.77, 3 at 2.78 and 2 at 2.81 Å) [cuboctahedron]", "Pt5": "2 Mg at 2.70 Å, 8 Pt at 2.74 to 2.82 Å and 2 Pd at 2.82 Å [cuboctahedron]"}, "shortest_distances_of_other_pairs_Å": {"Mg–Pd": 3.87}, "lowest_mixture_of_other_formulas": [{"formula": "MgPd2Pt5", "space_group": "I4/mmm", "share_of_atoms": 0.8, "formation_energy_eV_per_atom": -0.351, "structure_is_from": "Alexandria"}, {"formula": "PdPt", "space_group": "R-3m", "share_of_atoms": 0.2, "formation_energy_eV_per_atom": -0.04, "structure_is_from": "the Materials Project"}], "energy_above_that_mixture_meV_per_atom": 41}, "notes_on_the_results": {"notes": ["No lower state came from starting with parallel or opposed spins."]}, "run_times": {"relaxation_and_ground_state": ["The learned potential PET-MAD, first guess at the structure, which DFT may not use (20 atoms): 17 s on 4 vCPUs (Intel Xeon).", "r²SCAN single point (20 atoms, 36 k-points, spin-polarised): 85 s on 4 vCPUs (Intel Xeon).", "r²SCAN single point, 20 runs (20 atoms): from 20 s to 43 s (both of those: 108 k-points, spin-polarised, light settings) on 16 vCPUs, summing to 11 min.", "r²SCAN relaxation (20 atoms, 126 k-points, 5 steps): 30 s on 16 vCPUs (Intel Xeon).", "r²SCAN single point with band energies (20 atoms, 168 k-points, bands at 226 k-points): 44 s on 16 vCPUs (Intel Xeon).", "r²SCAN single point with density of states (20 atoms, 72 k-points, 576-point k-mesh for the density of states): 40 s on 16 vCPUs (Intel Xeon).", "r²SCAN+SOC single point with density of states (20 atoms, 72 k-points, 576-point k-mesh for the density of states): 2.4 min on 16 vCPUs (Intel Xeon).", "Together these used 4.1 vCPU-hours."]}}